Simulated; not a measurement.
{"formula": "K2LiSrBr5", "space_group": "Cmc2_1", "property": "band gap", "method": {"name": "HSE06, without phonons or spin–orbit coupling, but for the values that name the coupling", "program": "dft"}, "notes": ["The change that spin–orbit coupling makes to the gap is from HSE06 made self-consistent with it."], "values": {"band_gap_eV": 5.54, "gap_type": "direct", "valence_top_at": "Γ", "conduction_bottom_at": "Γ", "least_direct_gap_eV": 5.54, "band_gap_with_spin_orbit_eV": 5.4, "least_direct_gap_with_spin_orbit_eV": 5.4}, "structure": {"cell": {"a": 4.458, "b": 18.723, "c": 13.531}, "sites": [["K", "4a", 0, 0.104, 0], ["K", "4a", 0, 0.1236, 0.3528], ["Li", "4a", 0, 0.4566, 0.2533], ["Sr", "4a", 0, 0.2008, 0.658], ["Br", "4a", 0, 0.0392, 0.6652], ["Br", "4a", 0, 0.2894, 1.0059], ["Br", "4a", 0, 0.3155, 0.3108], ["Br", "4a", 0, 0.3591, 0.6749], ["Br", "4a", 0, 0.4927, 0.9182]], "relaxed_in": "r²SCAN+rVV10", "starting_structure": "a calculated one from the Alexandria database"}, "ground_state": {"method": "r²SCAN+rVV10", "program": "dft", "energy_above_hull_meV_per_atom": 20, "band_gap_eV": 4.96, "magnetic_order": "none"}, "notes_on_the_results": {"on_the_method": {"known_error": "In our tests on ten ionic halides to which it gave 4 to 6 eV, HSE06 was 1.1 to 2.6 eV narrower than the measured band gap."}}, "run_times": {"this_property": ["HSE06 single point with band energies (18 atoms, 10 k-points, bands at 4 k-points): 29 s on 16 vCPUs (Intel Xeon).", "r²SCAN+SOC single point with band energies (18 atoms, 12 k-points, with a search for the band edges over many further k-points): 48 s on 16 vCPUs (Intel Xeon).", "HSE06+SOC single point (18 atoms, 10 k-points): 1.8 min on 16 vCPUs (Intel Xeon).", "r²SCAN single point, 2 runs (18 atoms): 17 s (20 k-points) and 51 s (80 k-points) on 4 vCPUs (Intel Xeon).", "r²SCAN single point with band energies (18 atoms, 20 k-points, bands at 54 k-points): 16 s on 16 vCPUs (AMD EPYC).", "r²SCAN single point with band energies (18 atoms, 20 k-points, bands at 5 k-points): 28 s on 4 vCPUs (Intel Xeon).", "Together these used 60 vCPU-minutes."]}}